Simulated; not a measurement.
{"formula": "Cs5Sb2I2", "space_group": "Cmce", "property": "Bader charges", "method": {"name": "r²SCAN+rVV10, with Bader's analysis of the density", "program": "our DFT code", "known_error": "In our tests on over 100 crystals, our DFT code's and VASP's mean charges of an element differed by 0.01 e in the median, and by about 0.3 e at most, in perchlorates, where our DFT code's match a calculation with all the electrons."}, "notes": ["A Bader charge is not an oxidation state: in a salt it's usually smaller, and in an alloy it also counts how the atoms share the space.", "Our own script averages the atoms' charges, and gives any maximum of the density on a bond between two like atoms of a non-metal or metalloid to those atoms.", "Electrons between the atoms, as in an electride, count as an atom's unless the density has a maximum there.", "The values leave out spin–orbit coupling.", "The remaining notes are on the crystal's structure and ground state.", "r²SCAN+rVV10 can give a metal moments that are too large, or that the real one lacks, and can choose the wrong order."], "caution": "The crystal's structure or ground state is in some doubt; see the notes after the results.", "structure": {"cell": {"a": 19.581, "b": 9.682, "c": 9.695}, "sites": [["Cs", "4a", 0, 0, 0], ["Cs", "16g", 0.1384, 0.1775, 0.3235], ["Sb", "8f", 0, 0.1018, 0.6019], ["I", "8d", 0.207, 0, 0]], "relaxed_in": "r²SCAN+rVV10", "starting_structure": "a calculated one from the Alexandria database"}, "values": {"mean_charges_e": {"Cs": 0.74, "Sb": -1.03, "I": -0.82}, "mean_basin_volumes_Å3": {"Cs": 42.8, "Sb": 58.7, "I": 61.6}}, "ground_state": {"method": "r²SCAN+rVV10", "program": "our DFT code", "energy_above_hull_meV_per_atom": 28, "magnetic_order": "ferromagnetic", "kind_of_order_is_decided_in_this_method": false}, "notes_on_the_results": {"notes": ["The remaining notes are on the crystal's structure and ground state.", "The magnetic order is undecided, since the lowest states are too close to rank with confidence.", "Spin–orbit coupling takes the ground state's density of states at the Fermi level from 0.49 to 0.37 per eV per atom."]}, "run_times": {"this_property": ["Our DFT code, r²SCAN+rVV10 single point with Bader charges (18 atoms, 96 k-points, spin-polarised): 2.4 min on 16 vCPUs (Intel Xeon)."]}}